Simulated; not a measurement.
{"formula": "SiP2O7", "space_group": "P2_1/c", "property": "Seebeck coefficient against doping and temperature", "of": {"carriers": "electrons"}, "method": {"name": "Boltzmann equation at a constant relaxation time, on r²SCAN's bands with spin–orbit coupling", "program": "The DFT code and BoltzTraP2 26.3.1", "known_error": "In our only tests with gaps over 1 eV in r²SCAN, on three oxides and TiCoSb, whose gaps reach 2.2 eV, it fell short of all 14 measured coefficients, typically by a third. Our checks add no k-points between the lines that a note describes, so a value can occasionally be off by several times what they show, above all where many bands cross near an edge, as in a supercell."}, "notes": ["Each mass is that of one parabolic band with as many electrons and the same conductivity or Seebeck coefficient.", "The values without an axis are for grains of all orientations side by side. In so low a symmetry the axes are the conductivity's principal ones, which are found anew at each doping and temperature.", "While one sign of carrier conducts, the coefficient depends on how the relaxation time changes with energy, and not on its length. The second set of values has scattering in proportion to the density of states, which in doped crystals missed measurements by more, nearly always falling short, and sometimes had the wrong sign.", "The highest power factor is sought among the dopings of 10¹⁷ to 10²¹ per cm³ that give the coefficient the carriers' own sign, and leave the Fermi level within 0.5 eV of the gap.", "Doping only moves the Fermi level in the static crystal's bands, which is crude at 10²¹ per cm³. Phonon drag and polarons are left out, and whether the crystal can be so doped or so heated isn't calculated.", "The remaining notes are on the crystal's structure and ground state.", "The gap in r²SCAN is typically 20 to 30% too narrow, by our tests."], "caution": "Some of these results are doubtful; see the notes after them.", "values": {"net_doping_per_cm3": [1e+18, 1e+19, 1e+20, 1e+21], "seebeck_coefficient_microvolt_per_K": {"300 K": [-410, -219, -71, null], "600 K": [-499, -304, -127, null], "900 K": [-552, -355, -170, null]}, "seebeck_coefficient_with_scattering_by_density_of_states_microvolt_per_K": {"300 K": [-365, -178, -47, null], "600 K": [-453, -258, -91, null], "900 K": [-504, -307, -127, null]}, "seebeck_coefficient_by_axis_microvolt_per_K": {"best conducting": {"300 K": [-410, -219, -71, null], "600 K": [-500, -304, -129, null], "900 K": [-554, -357, -172, null]}, "second": {"300 K": [-410, -219, -71, null], "600 K": [-498, -302, -125, null], "900 K": [-549, -352, -166, null]}, "third": {"300 K": [-410, -218, -71, null], "600 K": [-500, -304, -128, null], "900 K": [-553, -356, -170, null]}}, "conductivity_over_relaxation_time_1e18_per_ohm_m_s": {"300 K": [0.053, 0.53, 5.1, null], "600 K": [0.052, 0.52, 5.0, null], "900 K": [0.05, 0.5, 4.9, null]}, "conductivity_over_relaxation_time_by_axis_1e18_per_ohm_m_s": {"best conducting": {"300 K": [0.058, 0.57, 5.6, null], "600 K": [0.056, 0.56, 5.5, null], "900 K": [0.055, 0.55, 5.4, null]}, "second": {"300 K": [0.052, 0.52, 5.0, null], "600 K": [0.051, 0.5, 4.9, null], "900 K": [0.049, 0.48, 4.7, null]}, "third": {"300 K": [0.05, 0.5, 4.8, null], "600 K": [0.049, 0.48, 4.7, null], "900 K": [0.047, 0.47, 4.6, null]}}, "fermi_level_above_the_conduction_band_bottom_eV": {"300 K": [-0.06, 0.01, 0.14, null], "600 K": [-0.17, -0.04, 0.13, null], "900 K": [-0.31, -0.12, 0.1, null]}, "conductivity_mass_in_electron_masses": {"300 K": [0.53, 0.53, 0.55, null], "600 K": [0.54, 0.55, 0.56, null], "900 K": [0.56, 0.56, 0.58, null]}, "seebeck_mass_in_electron_masses": {"300 K": [0.52, 0.52, 0.53, null], "600 K": [0.52, 0.52, 0.52, null], "900 K": [0.52, 0.53, 0.53, null]}, "highest_power_factor_over_relaxation_time_1e10_W_per_m_K2_s": {"300 K": 3.0, "600 K": 8.2, "900 K": 14}, "doping_at_that_power_factor_per_cm3": {"300 K": 3e+19, "600 K": 9e+19, "900 K": 2e+20}, "seebeck_coefficient_at_that_power_factor_microvolt_per_K": {"300 K": -132, "600 K": -138, "900 K": -140}, "gap_of_these_bands_eV": 7.01}, "structure": {"cell": {"a": 4.743, "b": 6.336, "c": 14.761, "beta": 90.08}, "sites": [["Si", "4e", 0.2501, 0.0827, 0.1352], ["P", "4e", 0.2544, 0.1912, 0.9274], ["P", "4e", 0.2616, 0.6057, 0.8316], ["O", "4e", 0.048, 0.7415, 0.3685], ["O", "4e", 0.0506, 0.634, 0.5913], ["O", "4e", 0.1631, 0.0071, 0.2472], ["O", "4e", 0.2879, 0.0634, 0.4107], ["O", "4e", 0.339, 0.1678, 0.0253], ["O", "4e", 0.4509, 0.2049, 0.6796], ["O", "4e", 0.4552, 0.0821, 0.863]], "relaxed_in": "r²SCAN", "starting_structure": "a measured one from the Crystallography Open Database"}, "ground_state": {"method": "r²SCAN", "program": "dft", "energy_above_hull_meV_per_atom": 0, "magnetic_order": "none"}, "notes_on_the_results": {"notes": ["The bands have a gap of 7.01 eV, against a gap of 7.01 eV without spin–orbit coupling.", "The sums count the calculated bands' states within 1.2 eV of the band edges, with BoltzTraP2's limit on the Fermi function's argument (fd._FD_XMAX) set to 60. For the second set, our script finds the mean squared velocity at each energy in bins of 0.005 meV, on up to eight randomly shifted k-meshes.", "BoltzTraP2 interpolated the bands from 575 k-points that symmetry leaves distinct, and misses further points near the edges by about 1 meV. The crystal's lattice planes lie up to 14.8 Å apart, so each k-point near a band edge was put on a line of 16 across the zone, at right angles to those planes. As a check, the sums were repeated with lines of half as many, and with a Fourier series that is smoother from one line to the next, each time with other random shifts. That changes the given tables of Seebeck coefficients and conductivities by 3% or less, with a coefficient's size taken as at least 86 μV/K and at most 500.", "A null Seebeck coefficient at one doping is where the Fermi level would lie over 0.5 eV beyond the gap, which wasn't calculated."]}, "run_times": {"this_property": ["r²SCAN+SOC single point with band energies, 3 runs (40 atoms, 24 k-points): from 49 s (bands at 30 k-points) to 2.4 min (bands at 98 k-points) on 16 vCPUs (Intel Xeon), summing to 4.2 min.", "r²SCAN+SOC single point with band energies, 3 runs (40 atoms, 24 k-points, bands at 147 k-points): 3.2 to 19 min each on 16 vCPUs (Intel Xeon), summing to 29 min.", "BoltzTraP2, band interpolation and Boltzmann transport, 3 runs (40 atoms, 23 bands): from 33 s (291 irreducible k-points) to 53 s (575 irreducible k-points) on 4 vCPUs (AMD EPYC), summing to 2.3 min.", "Together these used 9.0 vCPU-hours."]}}